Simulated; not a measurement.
{"material": "amorphous Ta₀.₇Er₀.₃O₂.₂ on 4H-SiC", "family": "amorphous insulators on GaN and silicon carbide", "design": {"channel": "4H-SiC", "host": "Ta", "guest": "Er", "share": 0.3, "nitrogen": 0}, "what": "one cell of amorphous Ta₀.₇Er₀.₃O₂.₂", "formula": "Er9Ta21O66", "method": "Quenched from the melt with the learned potential PET-MAD, which also gave the vibrations, and relaxed with its cell in r²SCAN (our DFT code). The gap with vibrations is from one snapshot, so its difference from the gap at rest is noisy. A gap is at Γ. It passes over one filled level for every 20 anions, and up to as many empty ones that are spread over fewer than ten atoms. The optical permittivity is from r²SCAN in VASP.", "check_against_measurements": {"summary": "Barriers for holes were compared with 18 photoemission values from three groups, mostly of simple oxides on GaN. A change of insulator within one group's values was 0.63 eV off, against 1.03 eV for predicting no change, but among the metal oxides alone it was hardly better than predicting no change. Barriers for electrons failed the same check (1.6 eV off, no better than no change), and oxynitrides, the interface's own dipole and the other properties are unchecked.", "properties": {"barrier for holes": {"bar": "missed, with an error in a change of 0.63 eV, where 0.5 was allowed and predicting no change gives 1.03", "least_change_taken_as_resolved": "0.65 eV"}}, "failed": {"barrier for electrons": "an error in a change of 1.63 eV, against a bar of 0.50 and 1.60 for predicting no change"}}, "known_limit": "Against 12 measured cases on GaN and SiC, ten of this method's conduction edges were within about 0.8 eV, as often high as low. MgO's was about 3 eV too low, and that of an oxide of Al and Ti 1.5 eV too high. So a change in the barrier for electrons between insulators was no better than predicting none. Where our DFT code holds a lanthanide's 4f shell in the core, it uses pslibrary's PAW files with an added f projector. That projector was set by agreement with VASP, so a repeat in VASP isn't wholly independent.", "caveats": ["The learned potential treated Er as Y. DFT has Er with its 4f shell in the core, so the edges leave out any 4f levels.", "By our own rule, a cell is partly crystallised if its cations' strongest Bragg peak is over half a perfect crystal's. Glassy ones have 0.15 to 0.4 of it, and some lie between.", "The hybrid's gaps of these glasses can miss those of real films by about 2 eV either way. Silica's is 9.9 eV against a measured 8.9 (Afanas'ev and Stesmans, 2000), and MgO's barriers on GaN are 2.3 eV for holes and 0.1 for electrons, against a measured 1.2 and 2.8 (Supardan and colleagues, 2019)."], "quench_ps": 13.8, "partly_crystallised": false, "density_g_cm3": 7.289, "optical_permittivity_zz": 3.691, "gap_ev": {"r2scan": 4.149, "hse06": 5.2, "dielectric_dependent_pbe0": 6.159, "dielectric_dependent_pbe0_with_vibrations": 5.659}, "cations": {"Er": {"anions_around": 6.778, "median_bond_angstrom": 2.291}, "Ta": {"anions_around": 5.905, "median_bond_angstrom": 1.978}}, "largest_force_left_ev_angstrom": 0.024, "structure_from_learned_potential": {"lattice_angstrom": [[11.461, 0.0, 0.0], [0.0, 11.461, 0.0], [0.0, 0.0, 11.461]], "sites_fractional": [["O", 0.5149, 0.3444, 0.9528], ["Er", 0.9572, 0.1108, 0.977], ["O", 0.2717, 0.5727, 0.6652], ["O", 0.1599, 0.2476, 0.643], ["Ta", 0.5896, 0.1733, 0.3081], ["O", 0.4067, 0.4052, 0.4601], ["O", 0.908, 0.3482, 0.677], ["Ta", 0.5723, 0.4297, 0.5029], ["O", 0.1819, 0.4471, 0.2055], ["O", 0.6356, 0.8645, 0.2355], ["O", 0.1712, 0.3931, 0.9654], ["O", 0.8222, 0.9699, 0.4454], ["O", 0.001, 0.9208, 0.9659], ["O", 0.7643, 0.1673, 0.5964], ["Er", 0.2864, 0.3851, 0.6145], ["Ta", 0.853, 0.4063, 0.1512], ["O", 0.8612, 0.6561, 0.8483], ["O", 0.4361, 0.9046, 0.8127], ["Ta", 0.1627, 0.63, 0.5586], ["O", 0.9185, 0.8535, 0.7229], ["O", 0.1992, 0.2362, 0.2617], ["O", 0.971, 0.2999, 0.1007], ["Ta", 0.5912, 0.8627, 0.8519], ["Ta", 0.9295, 0.7854, 0.2293], ["Ta", 0.9905, 0.7186, 0.7534], ["O", 0.787, 0.756, 0.3532], ["O", 0.8504, 0.9305, 0.1833], ["O", 0.7925, 0.699, 0.1534], ["O", 0.346, 0.5749, 0.9224], ["O", 0.9046, 0.4526, 0.2967], ["O", 0.9694, 0.1417, 0.7945], ["O", 0.0069, 0.7105, 0.3484], ["Ta", 0.6587, 0.6598, 0.2782], ["Er", 0.1502, 0.6227, 0.2555], ["O", 0.4076, 0.1206, 0.9302], ["Ta", 0.7348, 0.3046, 0.6732], ["O", 0.5983, 0.0322, 0.3993], ["O", 0.126, 0.1373, 0.068], ["Ta", 0.3853, 0.9735, 0.9799], ["O", 0.6179, 0.2987, 0.4128], ["O", 0.6695, 0.9884, 0.7913], ["O", 0.6238, 0.0929, 0.1596], ["O", 0.5694, 0.7506, 0.4164], ["O", 0.3389, 0.3552, 0.7932], ["Ta", 0.5901, 0.4174, 0.0822], ["O", 0.7755, 0.0622, 0.9991], ["O", 0.7119, 0.8114, 0.9792], ["O", 0.7428, 0.4428, 0.5626], ["Ta", 0.6801, 0.8919, 0.4048], ["Ta", 0.1075, 0.8196, 0.0198], ["Ta", 0.5421, 0.7324, 0.5883], ["O", 0.4624, 0.7698, 0.9716], ["O", 0.6405, 0.5624, 0.9727], ["O", 0.2334, 0.6702, 0.4209], ["O", 0.6058, 0.736, 0.7487], ["Er", 0.1864, 0.0512, 0.2278], ["Ta", 0.9028, 0.1234, 0.4087], ["O", 0.5273, 0.5727, 0.5914], ["Er", 0.3604, 0.3402, 0.2737], ["O", 0.7191, 0.2622, 0.8264], ["Ta", 0.7035, 0.9543, 0.1061], ["Er", 0.6083, 0.1651, 0.9435], ["O", 0.5421, 0.3153, 0.2009], ["O", 0.7808, 0.1763, 0.3149], ["Ta", 0.0059, 0.2105, 0.65], ["Er", 0.3022, 0.7399, 0.7903], ["O", 0.4284, 0.4882, 0.1069], ["Er", 0.8063, 0.9851, 0.6489], ["Ta", 0.4047, 0.6555, 0.068], ["Ta", 0.3376, 0.4015, 0.9432], ["O", 0.144, 0.7616, 0.6746], ["O", 0.8802, 0.5185, 0.0386], ["O", 0.4287, 0.1694, 0.3245], ["O", 0.7266, 0.3182, 0.069], ["Ta", 0.7765, 0.6452, 0.9882], ["O", 0.3965, 0.7784, 0.6213], ["O", 0.5576, 0.9657, 0.9984], ["Ta", 0.1509, 0.3044, 0.1116], ["O", 0.9623, 0.267, 0.4754], ["O", 0.0857, 0.8781, 0.1838], ["O", 0.0971, 0.7078, 0.888], ["O", 0.6322, 0.5419, 0.3856], ["Er", 0.9251, 0.4543, 0.4962], ["O", 0.3363, 0.9782, 0.1323], ["O", 0.0179, 0.0736, 0.315], ["O", 0.2428, 0.8795, 0.9352], ["O", 0.6631, 0.8659, 0.5719], ["O", 0.2603, 0.7079, 0.1187], ["O", 0.9869, 0.6182, 0.6189], ["O", 0.0108, 0.6964, 0.1103], ["O", 0.5695, 0.3354, 0.6429], ["O", 0.1256, 0.4738, 0.513], ["O", 0.9738, 0.0684, 0.569], ["O", 0.5186, 0.6729, 0.1908], ["O", 0.6975, 0.5078, 0.1855], ["O", 0.32, 0.2915, 0.0788]]}, "structure_after_r2scan": {"lattice_angstrom": [[11.312, -0.39, -0.073], [-0.39, 11.474, 0.273], [-0.073, 0.273, 11.186]], "sites_fractional": [["O", 0.5161, 0.3523, 0.9535], ["Er", 0.9568, 0.0905, 0.9668], ["O", 0.254, 0.5873, 0.657], ["O", 0.1628, 0.2669, 0.6474], ["Ta", 0.5405, 0.1524, 0.3075], ["O", 0.4003, 0.3902, 0.4523], ["O", 0.9187, 0.3528, 0.6797], ["Ta", 0.5679, 0.4052, 0.5059], ["O", 0.1961, 0.4525, 0.1868], ["O", 0.6296, 0.8608, 0.2407], ["O", 0.1713, 0.3952, 0.944], ["O", 0.802, 0.0026, 0.4294], ["O", 0.019, 0.9183, 0.9749], ["O", 0.7786, 0.1662, 0.6008], ["Er", 0.2827, 0.4145, 0.6036], ["Ta", 0.8497, 0.3815, 0.184], ["O", 0.8652, 0.6713, 0.8571], ["O", 0.4472, 0.905, 0.8044], ["Ta", 0.1563, 0.6579, 0.5394], ["O", 0.9384, 0.8601, 0.716], ["O", 0.1812, 0.245, 0.256], ["O", 0.9658, 0.3056, 0.1004], ["Ta", 0.6004, 0.8555, 0.8594], ["Ta", 0.9396, 0.791, 0.2463], ["Ta", 0.0012, 0.7242, 0.7564], ["O", 0.7889, 0.7684, 0.3657], ["O", 0.8549, 0.9282, 0.1812], ["O", 0.7991, 0.6958, 0.17], ["O", 0.349, 0.5812, 0.9207], ["O", 0.9392, 0.4725, 0.2942], ["O", 0.9587, 0.1224, 0.7798], ["O", 0.0071, 0.7047, 0.3743], ["Ta", 0.6624, 0.6578, 0.2888], ["Er", 0.1252, 0.5953, 0.2668], ["O", 0.4091, 0.1227, 0.9223], ["Ta", 0.7434, 0.2954, 0.68], ["O", 0.5628, 0.0126, 0.4078], ["O", 0.1153, 0.1445, 0.0595], ["Ta", 0.3858, 0.9694, 0.9559], ["O", 0.5933, 0.2646, 0.4208], ["O", 0.6973, 0.9687, 0.7882], ["O", 0.6181, 0.0897, 0.1768], ["O", 0.5711, 0.7342, 0.4234], ["O", 0.3496, 0.3748, 0.7778], ["Ta", 0.5906, 0.423, 0.0907], ["O", 0.7754, 0.0799, 0.0144], ["O", 0.7106, 0.8203, 0.9964], ["O", 0.7441, 0.4309, 0.5578], ["Ta", 0.6685, 0.8922, 0.41], ["Ta", 0.1348, 0.8308, 0.0347], ["Ta", 0.5485, 0.7058, 0.6005], ["O", 0.4554, 0.778, 0.9857], ["O", 0.6486, 0.5655, 0.9852], ["O", 0.2379, 0.6928, 0.4011], ["O", 0.5993, 0.7213, 0.7676], ["Er", 0.1913, 0.0629, 0.2211], ["Ta", 0.9121, 0.1417, 0.3968], ["O", 0.5149, 0.5436, 0.5984], ["Er", 0.3453, 0.3454, 0.262], ["O", 0.7277, 0.2545, 0.8382], ["Ta", 0.7059, 0.9509, 0.1074], ["Er", 0.6091, 0.1804, 0.9695], ["O", 0.525, 0.3057, 0.207], ["O", 0.8202, 0.2446, 0.2925], ["Ta", 0.0079, 0.2186, 0.6441], ["Er", 0.3002, 0.7397, 0.7835], ["O", 0.426, 0.4826, 0.1078], ["Er", 0.8235, 0.9832, 0.6451], ["Ta", 0.3949, 0.6506, 0.0757], ["Ta", 0.343, 0.4052, 0.9338], ["O", 0.1516, 0.779, 0.6598], ["O", 0.8798, 0.5034, 0.0449], ["O", 0.3782, 0.1363, 0.2964], ["O", 0.7132, 0.3183, 0.0748], ["Ta", 0.8006, 0.6321, 0.0078], ["O", 0.4098, 0.7653, 0.6175], ["O", 0.5598, 0.9751, 0.9945], ["Ta", 0.1388, 0.3113, 0.0966], ["O", 0.973, 0.2839, 0.4732], ["O", 0.0882, 0.8844, 0.206], ["O", 0.1069, 0.7124, 0.8928], ["O", 0.6301, 0.5306, 0.3948], ["Er", 0.9296, 0.4669, 0.4991], ["O", 0.2788, 0.9476, 0.0931], ["O", 0.0168, 0.0831, 0.3044], ["O", 0.2441, 0.8807, 0.895], ["O", 0.6772, 0.848, 0.5778], ["O", 0.2517, 0.6992, 0.126], ["O", 0.988, 0.6183, 0.6248], ["O", 0.0128, 0.7046, 0.1212], ["O", 0.5748, 0.3126, 0.6513], ["O", 0.1233, 0.4999, 0.4808], ["O", 0.9835, 0.0787, 0.5514], ["O", 0.5239, 0.6597, 0.1947], ["O", 0.7085, 0.4941, 0.2044], ["O", 0.3124, 0.2884, 0.069]]}, "run_times": ["r²SCAN and HSE06 on the channel's crystal in our DFT code (8 atoms): 8 s on 16 vCPUs (Intel Xeon).", "melt, quench and vibrations of the glass with PET-MAD, 6 runs (96 atoms): 1,854 to 4,961 s each on 4 vCPUs (AMD EPYC).", "r²SCAN relaxation of the glass in our DFT code, 6 runs (96 atoms): 198 to 1,386 s each on 16 vCPUs (Intel Xeon).", "levels of the glass in our DFT code, once with HSE06 and twice with dielectric-dependent PBE0, 6 runs (96 atoms): 283 to 347 s each on 16 vCPUs (AMD EPYC, Intel Xeon).", "melt and quench of the insulator on the channel with PET-MAD, 10 runs (276 atoms): 1,160 to 1,744 s each on 16 vCPUs (AMD EPYC, Intel Xeon).", "r²SCAN relaxation of the stack in our DFT code, 10 runs (372 atoms): 290 to 573 s each on 16 vCPUs (Intel Xeon)."]}